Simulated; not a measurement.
{"formula": "Li6CaI8", "space_group": "Fm-3m", "property": "refractive index and optical absorption", "method": {"name": "r²SCAN with spin–orbit coupling, by independent particles, with the shift that would give HSE06's gap without the coupling, and without excitons, local fields or phonons", "program": "dft", "known_error": "In our tests it missed 15 measured gaps of compounds of Tl, Pb or Bi by 0.4 eV on average, mostly too low, and eight refractive indices were 4% too high."}, "notes": ["Each transition is smeared by 0.1 eV, which limits how well an onset is placed.", "The onsets rest on HSE06's gap, which is too narrow in such halides, and leave out excitons, which lower a real edge and so take back part of that error. In our tests on five, that gap lay from 1.5 eV under the measured edge of absorption to 0.3 above it.", "The remaining notes are on the crystal's structure and ground state.", "The gap of a halide in r²SCAN+rVV10 is typically 25 to 35% too narrow, by our tests.", "With spin–orbit coupling a gap in r²SCAN+rVV10 is usually too narrow, so it needn't be nearer the real one than the gap without."], "values": {"refractive_index_at_long_wavelengths": 1.99, "electronic_permittivity": 3.97, "refractive_index_at_589_nm": 2.05, "abbe_number": 25, "onset_of_direct_absorption_at_1_per_μm_eV": 4.95, "onset_above_band_gap_eV": 0.13, "onset_of_direct_absorption_at_10_per_μm_eV": 5.4, "direct_absorption_at_589_nm_per_μm": 0, "efficiency_of_an_ideal_solar_cell_0.5_μm_thick_by_direct_absorption_percent": 0.0}, "structure": {"cell": {"a": 12.057}, "sites": [["Li", "24d", 0, 0.25, 0.25], ["Ca", "4a", 0, 0, 0], ["I", "8c", 0.25, 0.25, 0.25], ["I", "24e", 0.2553, 0, 0]], "relaxed_in": "r²SCAN+rVV10", "starting_structure": "a calculated one from the Alexandria database"}, "ground_state": {"method": "r²SCAN+rVV10", "program": "dft", "energy_above_hull_meV_per_atom": 8, "magnetic_order": "none"}, "notes_on_the_results": {"notes": ["Every transition is moved up by 0.40 eV, which without the coupling would make the least direct gap 5.18 eV, as in HSE06. The coupling narrows r²SCAN's least direct gap by 0.35 eV, to 4.42 eV, which the shift makes 4.82 eV. It narrows r²SCAN's band gap by 0.35 eV, and the same change turns the 5.18 eV in HSE06 into 4.82 eV.", "Up to 12 eV, the mean ε₂, smoothed by 0.1 eV, has a peak of 11 at 7.0 eV.", "Without the coupling, by the same functional and shift, absorption would reach 1 per μm at 5.23 eV, which is 0.05 eV above its band gap of 5.18 eV; the index at 589 nm would be 2.05; the Abbe number would be 25.4; a film's efficiency would be 0.0%."]}, "run_times": {"this_property": ["r²SCAN single point, 2 runs (15 atoms): 5 s (5×5×5 k-mesh) and 8 s (3×3×3 k-mesh) on 4 vCPUs.", "r²SCAN single point with band energies, 2 runs (15 atoms, 3×3×3 k-mesh): 9 s (bands at 2 k-points) and 20 s (bands at 22 k-points) on 4 vCPUs (Intel Xeon).", "HSE06 single point with band energies (15 atoms, 16 k-points, bands at 2 k-points): 60 s on 16 vCPUs (Intel Xeon).", "r²SCAN+SOC single point with band energies (15 atoms, 3×3×3 k-mesh, with a search for the band edges over many further k-points): 14 s on 16 vCPUs (Intel Xeon).", "r²SCAN+SOC single point with independent-particle optics (15 atoms, 4×4×4 k-mesh, 20×20×20 k-mesh for the optics, 330 bands): 23 min on 16 vCPUs (Intel Xeon).", "r²SCAN single point with independent-particle optics (15 atoms, 4×4×4 k-mesh, 20×20×20 k-mesh for the optics, 165 bands): 46 s on 16 vCPUs (AMD EPYC).", "r²SCAN single point with independent-particle optics (15 atoms, 4×4×4 k-mesh, 165 bands, k·p interpolation between the k-points): 84 s on 4 vCPUs (Intel Xeon).", "Together these used 6.8 vCPU-hours."]}}